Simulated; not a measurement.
{"material": "amorphous P₀.₉Mg₀.₁O₂.₃₅ on GaN", "family": "amorphous insulators on GaN and silicon carbide", "design": {"channel": "GaN", "host": "P", "guest": "Mg", "share": 0.1, "nitrogen": 0}, "what": "one periodic stack of amorphous P₀.₉Mg₀.₁O₂.₃₅ and GaN(0001), with two interfaces", "formula": "Ga120Mg3H18N120O87P30", "method": "Quenched from the melt with the learned potential PET-MAD, and partly relaxed in r²SCAN with the channel's inner planes held. The barriers use this stack's line-up, HSE06 edges for the channel, and dielectric-dependent PBE0 edges for the vibrating glass. The channel is two mirrored halves, whose backs are capped with hydrogen and face each other across a gap.", "check_against_measurements": {"summary": "Barriers for holes were compared with 18 photoemission values from three groups, mostly of simple oxides on GaN. A change of insulator within one group's values was 0.63 eV off, against 1.03 eV for predicting no change, but among the metal oxides alone it was hardly better than predicting no change. Barriers for electrons failed the same check (1.6 eV off, no better than no change), and oxynitrides, the interface's own dipole and the other properties are unchecked.", "properties": {"barrier for holes": {"bar": "missed, with an error in a change of 0.63 eV, where 0.5 was allowed and predicting no change gives 1.03", "least_change_taken_as_resolved": "0.65 eV"}}, "failed": {"barrier for electrons": "an error in a change of 1.63 eV, against a bar of 0.50 and 1.60 for predicting no change"}}, "known_limit": "Against 12 measured cases on GaN and SiC, ten of this method's conduction edges were within about 0.8 eV, as often high as low. MgO's was about 3 eV too low, and that of an oxide of Al and Ti 1.5 eV too high. So a change in the barrier for electrons between insulators was no better than predicting none.", "caveats": ["By our own rule, a cell is partly crystallised if its cations' strongest Bragg peak is over half a perfect crystal's. Glassy ones have 0.15 to 0.4 of it, and some lie between.", "The hybrid's gaps of these glasses can miss those of real films by about 2 eV either way. Silica's is 9.9 eV against a measured 8.9 (Afanas'ev and Stesmans, 2000), and MgO's barriers on GaN are 2.3 eV for holes and 0.1 for electrons, against a measured 1.2 and 2.8 (Supardan and colleagues, 2019)."], "quench_ps": 14.1, "partly_crystallised": false, "strongest_bragg_peak_of_the_cations": 0.266, "barriers_ev": {"electrons": null, "holes": null}, "r2scan_gap_at_one_k_point_ev": 0.074, "largest_force_left_ev_angstrom": 0.234, "structure_from_learned_potential": {"lattice_angstrom": [[9.567, 5.524, 0.0], [-9.567, 5.524, 0.0], [0.0, 0.0, 48.419]], "sites_fractional": [["Ga", 0.0009, 0.4948, 0.5797], ["Ga", 0.1682, 0.8342, 0.5754], ["Ga", 0.0023, 0.9986, 0.5789], ["Ga", 0.1662, 0.333, 0.5787], ["Ga", 0.3307, 0.6693, 0.5777], ["Ga", 0.3373, 0.1698, 0.5787], ["Ga", 0.5002, 0.4991, 0.5784], ["Ga", 0.6644, 0.829, 0.5808], ["Ga", 0.5035, 0.0033, 0.579], ["Ga", 0.6645, 0.3365, 0.5779], ["Ga", 0.841, 0.6703, 0.5793], ["Ga", 0.8298, 0.1629, 0.5778], ["N", 0.1628, 0.6631, 0.5653], ["N", 0.338, 0.0028, 0.5661], ["N", 0.1678, 0.1669, 0.5669], ["N", 0.3337, 0.5029, 0.5669], ["N", 0.5018, 0.8338, 0.5669], ["N", 0.4995, 0.3352, 0.564], ["N", 0.6699, 0.6668, 0.5676], ["N", 0.8318, 0.9943, 0.5673], ["N", 0.667, 0.1703, 0.5657], ["N", 0.8369, 0.501, 0.5673], ["N", 0.0013, 0.8351, 0.564], ["N", 0.9976, 0.3283, 0.5657], ["Ga", 0.1655, 0.6654, 0.525], ["Ga", 0.3348, 0.0013, 0.5254], ["Ga", 0.1669, 0.1665, 0.5258], ["Ga", 0.3335, 0.5002, 0.5257], ["Ga", 0.5009, 0.8337, 0.5258], ["Ga", 0.4999, 0.3335, 0.5248], ["Ga", 0.6675, 0.6669, 0.5262], ["Ga", 0.8331, 0.9986, 0.526], ["Ga", 0.6666, 0.1674, 0.5254], ["Ga", 0.8342, 0.5004, 0.526], ["Ga", 0.9995, 0.8335, 0.5247], ["Ga", 0.9996, 0.3328, 0.5254], ["N", 0.0, 0.5, 0.5126], ["N", 0.1667, 0.8333, 0.5126], ["N", 0.0, 0.0, 0.5126], ["N", 0.1667, 0.3333, 0.5126], ["N", 0.3333, 0.6667, 0.5126], ["N", 0.3333, 0.1667, 0.5126], ["N", 0.5, 0.5, 0.5126], ["N", 0.6667, 0.8333, 0.5126], ["N", 0.5, 0.0, 0.5126], ["N", 0.6667, 0.3333, 0.5126], ["N", 0.8333, 0.6667, 0.5126], ["N", 0.8333, 0.1667, 0.5126], ["Ga", 0.0, 0.5, 0.4722], ["Ga", 0.1667, 0.8333, 0.4722], ["Ga", 0.0, 0.0, 0.4722], ["Ga", 0.1667, 0.3333, 0.4722], ["Ga", 0.3333, 0.6667, 0.4722], ["Ga", 0.3333, 0.1667, 0.4722], ["Ga", 0.5, 0.5, 0.4722], ["Ga", 0.6667, 0.8333, 0.4722], ["Ga", 0.5, 0.0, 0.4722], ["Ga", 0.6667, 0.3333, 0.4722], ["Ga", 0.8333, 0.6667, 0.4722], ["Ga", 0.8333, 0.1667, 0.4722], ["N", 0.1667, 0.6667, 0.459], ["N", 0.3333, 1.0, 0.459], ["N", 0.1667, 0.1667, 0.459], ["N", 0.3333, 0.5, 0.459], ["N", 0.5, 0.8333, 0.459], ["N", 0.5, 0.3333, 0.459], ["N", 0.6667, 0.6667, 0.459], ["N", 0.8333, 1.0, 0.459], ["N", 0.6667, 0.1667, 0.459], ["N", 0.8333, 0.5, 0.459], ["N", 0.0, 0.8333, 0.459], ["N", 1.0, 0.3333, 0.459], ["Ga", 0.1667, 0.6667, 0.4186], ["Ga", 0.3333, 1.0, 0.4186], ["Ga", 0.1667, 0.1667, 0.4186], ["Ga", 0.3333, 0.5, 0.4186], ["Ga", 0.5, 0.8333, 0.4186], ["Ga", 0.5, 0.3333, 0.4186], ["Ga", 0.6667, 0.6667, 0.4186], ["Ga", 0.8333, 1.0, 0.4186], ["Ga", 0.6667, 0.1667, 0.4186], ["Ga", 0.8333, 0.5, 0.4186], ["Ga", 0.0, 0.8333, 0.4186], ["Ga", 1.0, 0.3333, 0.4186], ["N", 0.0, 0.5, 0.4053], ["N", 0.1667, 0.8333, 0.4053], ["N", 0.0, 0.0, 0.4053], ["N", 0.1667, 0.3333, 0.4053], ["N", 0.3333, 0.6667, 0.4053], ["N", 0.3333, 0.1667, 0.4053], ["N", 0.5, 0.5, 0.4053], ["N", 0.6667, 0.8333, 0.4053], ["N", 0.5, 0.0, 0.4053], ["N", 0.6667, 0.3333, 0.4053], ["N", 0.8333, 0.6667, 0.4053], ["N", 0.8333, 0.1667, 0.4053], ["Ga", 0.0, 0.5, 0.3649], ["Ga", 0.1667, 0.8333, 0.3649], ["Ga", 0.0, 0.0, 0.3649], ["Ga", 0.1667, 0.3333, 0.3649], ["Ga", 0.3333, 0.6667, 0.3649], ["Ga", 0.3333, 0.1667, 0.3649], ["Ga", 0.5, 0.5, 0.3649], ["Ga", 0.6667, 0.8333, 0.3649], ["Ga", 0.5, 0.0, 0.3649], ["Ga", 0.6667, 0.3333, 0.3649], ["Ga", 0.8333, 0.6667, 0.3649], ["Ga", 0.8333, 0.1667, 0.3649], ["N", 0.1667, 0.6667, 0.3517], ["N", 0.3333, 1.0, 0.3517], ["N", 0.1667, 0.1667, 0.3517], ["N", 0.3333, 0.5, 0.3517], ["N", 0.5, 0.8333, 0.3517], ["N", 0.5, 0.3333, 0.3517], ["N", 0.6667, 0.6667, 0.3517], ["N", 0.8333, 1.0, 0.3517], ["N", 0.6667, 0.1667, 0.3517], ["N", 0.8333, 0.5, 0.3517], ["N", 0.0, 0.8333, 0.3517], ["N", 1.0, 0.3333, 0.3517], ["H", 0.3333, 1.0, 0.3306], ["H", 0.1667, 0.1667, 0.3306], ["H", 0.3333, 0.5, 0.3306], ["H", 0.5, 0.8333, 0.3306], ["H", 0.6667, 0.6667, 0.3306], ["H", 0.6667, 0.1667, 0.3306], ["H", 0.8333, 0.5, 0.3306], ["H", 0.0, 0.8333, 0.3306], ["H", 1.0, 0.3333, 0.3306], ["Ga", 0.9985, 0.4958, 0.0011], ["Ga", 0.1673, 0.8322, 0.0023], ["Ga", 0.9985, 0.0009, 0.9999], ["Ga", 0.1696, 0.3387, 0.9993], ["Ga", 0.3405, 0.6647, 0.0003], ["Ga", 0.3317, 0.1629, 0.0015], ["Ga", 0.502, 0.4954, 0.9988], ["Ga", 0.6707, 0.8359, 0.9994], ["Ga", 0.4978, 0.9989, 0.9996], ["Ga", 0.6683, 0.3329, 0.001], ["Ga", 0.8376, 0.6687, 0.0005], ["Ga", 0.8343, 0.1617, 0.9997], ["N", 0.1691, 0.663, 0.0122], ["N", 0.334, 0.9984, 0.015], ["N", 0.1669, 0.1693, 0.0122], ["N", 0.3392, 0.4977, 0.0138], ["N", 0.5029, 0.8353, 0.0125], ["N", 0.4997, 0.3299, 0.0133], ["N", 0.6668, 0.6644, 0.0115], ["N", 0.8337, 0.9984, 0.0149], ["N", 0.6671, 0.165, 0.012], ["N", 0.8341, 0.5008, 0.0136], ["N", 0.0015, 0.835, 0.0136], ["N", 0.9994, 0.3302, 0.0131], ["Ga", 0.1673, 0.6659, 0.0535], ["Ga", 0.3341, 0.0002, 0.0545], ["Ga", 0.1662, 0.1672, 0.0532], ["Ga", 0.3343, 0.4991, 0.0537], ["Ga", 0.5009, 0.834, 0.0532], ["Ga", 0.4998, 0.3332, 0.0537], ["Ga", 0.6663, 0.6665, 0.053], ["Ga", 0.8334, 0.9998, 0.0541], ["Ga", 0.6669, 0.166, 0.0532], ["Ga", 0.8335, 0.5003, 0.0539], ["Ga", 1.0, 0.8342, 0.0539], ["Ga", 0.9998, 0.3321, 0.0535], ["N", 0.0, 0.5, 0.0669], ["N", 0.1667, 0.8333, 0.0669], ["N", 0.0, 0.0, 0.0669], ["N", 0.1667, 0.3333, 0.0669], ["N", 0.3333, 0.6667, 0.0669], ["N", 0.3333, 0.1667, 0.0669], ["N", 0.5, 0.5, 0.0669], ["N", 0.6667, 0.8333, 0.0669], ["N", 0.5, 0.0, 0.0669], ["N", 0.6667, 0.3333, 0.0669], ["N", 0.8333, 0.6667, 0.0669], ["N", 0.8333, 0.1667, 0.0669], ["Ga", 0.0, 0.5, 0.1073], ["Ga", 0.1667, 0.8333, 0.1073], ["Ga", 0.0, 0.0, 0.1073], ["Ga", 0.1667, 0.3333, 0.1073], ["Ga", 0.3333, 0.6667, 0.1073], ["Ga", 0.3333, 0.1667, 0.1073], ["Ga", 0.5, 0.5, 0.1073], ["Ga", 0.6667, 0.8333, 0.1073], ["Ga", 0.5, 0.0, 0.1073], ["Ga", 0.6667, 0.3333, 0.1073], ["Ga", 0.8333, 0.6667, 0.1073], ["Ga", 0.8333, 0.1667, 0.1073], ["N", 0.1667, 0.6667, 0.1205], ["N", 0.3333, 1.0, 0.1205], ["N", 0.1667, 0.1667, 0.1205], ["N", 0.3333, 0.5, 0.1205], ["N", 0.5, 0.8333, 0.1205], ["N", 0.5, 0.3333, 0.1205], ["N", 0.6667, 0.6667, 0.1205], ["N", 0.8333, 1.0, 0.1205], ["N", 0.6667, 0.1667, 0.1205], ["N", 0.8333, 0.5, 0.1205], ["N", 0.0, 0.8333, 0.1205], ["N", 1.0, 0.3333, 0.1205], ["Ga", 0.1667, 0.6667, 0.1609], ["Ga", 0.3333, 1.0, 0.1609], ["Ga", 0.1667, 0.1667, 0.1609], ["Ga", 0.3333, 0.5, 0.1609], ["Ga", 0.5, 0.8333, 0.1609], ["Ga", 0.5, 0.3333, 0.1609], ["Ga", 0.6667, 0.6667, 0.1609], ["Ga", 0.8333, 1.0, 0.1609], ["Ga", 0.6667, 0.1667, 0.1609], ["Ga", 0.8333, 0.5, 0.1609], ["Ga", 0.0, 0.8333, 0.1609], ["Ga", 1.0, 0.3333, 0.1609], ["N", 0.0, 0.5, 0.1741], ["N", 0.1667, 0.8333, 0.1741], ["N", 0.0, 0.0, 0.1741], ["N", 0.1667, 0.3333, 0.1741], ["N", 0.3333, 0.6667, 0.1741], ["N", 0.3333, 0.1667, 0.1741], ["N", 0.5, 0.5, 0.1741], ["N", 0.6667, 0.8333, 0.1741], ["N", 0.5, 0.0, 0.1741], ["N", 0.6667, 0.3333, 0.1741], ["N", 0.8333, 0.6667, 0.1741], ["N", 0.8333, 0.1667, 0.1741], ["Ga", 0.0, 0.5, 0.2146], ["Ga", 0.1667, 0.8333, 0.2146], ["Ga", 0.0, 0.0, 0.2146], ["Ga", 0.1667, 0.3333, 0.2146], ["Ga", 0.3333, 0.6667, 0.2146], ["Ga", 0.3333, 0.1667, 0.2146], ["Ga", 0.5, 0.5, 0.2146], ["Ga", 0.6667, 0.8333, 0.2146], ["Ga", 0.5, 0.0, 0.2146], ["Ga", 0.6667, 0.3333, 0.2146], ["Ga", 0.8333, 0.6667, 0.2146], ["Ga", 0.8333, 0.1667, 0.2146], ["N", 0.1667, 0.6667, 0.2278], ["N", 0.3333, 1.0, 0.2278], ["N", 0.1667, 0.1667, 0.2278], ["N", 0.3333, 0.5, 0.2278], ["N", 0.5, 0.8333, 0.2278], ["N", 0.5, 0.3333, 0.2278], ["N", 0.6667, 0.6667, 0.2278], ["N", 0.8333, 1.0, 0.2278], ["N", 0.6667, 0.1667, 0.2278], ["N", 0.8333, 0.5, 0.2278], ["N", 0.0, 0.8333, 0.2278], ["N", 1.0, 0.3333, 0.2278], ["H", 0.3333, 1.0, 0.2488], ["H", 0.1667, 0.1667, 0.2488], ["H", 0.3333, 0.5, 0.2488], ["H", 0.5, 0.8333, 0.2488], ["H", 0.6667, 0.6667, 0.2488], ["H", 0.6667, 0.1667, 0.2488], ["H", 0.8333, 0.5, 0.2488], ["H", 0.0, 0.8333, 0.2488], ["H", 1.0, 0.3333, 0.2488], ["P", 0.8486, 0.8104, 0.7369], ["P", 0.7264, 0.0462, 0.7279], ["P", 0.601, 0.527, 0.8132], ["O", 0.5192, 0.4582, 0.96], ["O", 0.0587, 0.0015, 0.8696], ["P", 0.0293, 0.8452, 0.6255], ["O", 0.2583, 0.2078, 0.8464], ["O", 0.1872, 0.9663, 0.8283], ["P", 0.8683, 0.0301, 0.7761], ["O", 0.95, 0.8963, 0.7162], ["O", 0.4383, 0.7413, 0.6571], ["O", 0.2895, 0.9843, 0.922], ["O", 0.0323, 0.1106, 0.779], ["O", 0.7825, 0.0131, 0.7999], ["O", 0.5211, 0.5167, 0.6926], ["O", 0.1864, 0.8579, 0.9643], ["O", 0.6213, 0.7777, 0.6203], ["O", 0.4921, 0.4713, 0.6165], ["O", 0.8276, 0.1278, 0.9623], ["O", 0.0146, 0.9716, 0.6173], ["O", 0.3308, 0.8388, 0.8856], ["O", 0.8993, 0.7104, 0.6164], ["O", 0.3327, 0.0107, 0.6611], ["O", 0.3543, 0.2057, 0.7984], ["O", 0.3739, 0.2082, 0.6162], ["O", 0.8726, 0.1965, 0.8796], ["O", 0.9784, 0.386, 0.9161], ["O", 0.0356, 0.3464, 0.7784], ["O", 0.8923, 0.8175, 0.8161], ["O", 0.1686, 0.8676, 0.7013], ["O", 0.2086, 0.5243, 0.6521], ["P", 0.6669, 0.0839, 0.6339], ["P", 0.0787, 0.3934, 0.6352], ["O", 0.0967, 0.6929, 0.7379], ["O", 0.9926, 0.2918, 0.6566], ["O", 0.5666, 0.3058, 0.8681], ["P", 0.3153, 0.9904, 0.9537], ["P", 0.5788, 0.6718, 0.7033], ["O", 0.737, 0.2991, 0.9045], ["P", 0.3219, 0.2866, 0.8183], ["O", 0.6977, 0.6935, 0.7235], ["P", 0.7657, 0.7423, 0.8329], ["O", 0.3967, 0.2571, 0.7045], ["O", 0.6644, 0.9643, 0.6542], ["Mg", 0.8771, 0.9237, 0.8877], ["O", 0.7707, 0.5982, 0.6623], ["Mg", 0.8367, 0.2698, 0.6808], ["O", 0.8211, 0.876, 0.7627], ["O", 0.651, 0.7472, 0.6724], ["O", 0.8956, 0.4601, 0.6741], ["Mg", 0.265, 0.0078, 0.791], ["O", 0.5142, 0.0913, 0.8977], ["O", 0.4958, 0.1431, 0.7414], ["P", 0.2011, 0.8534, 0.7334], ["P", 0.0207, 0.5091, 0.9354], ["P", 0.2092, 0.8867, 0.6707], ["O", 0.2143, 0.7434, 0.6625], ["P", 0.1863, 0.0433, 0.8533], ["O", 0.8931, 0.7783, 0.913], ["P", 0.2883, 0.6814, 0.6454], ["O", 0.6134, 0.4684, 0.7872], ["O", 0.4121, 0.9656, 0.7818], ["O", 0.1844, 0.3952, 0.9628], ["O", 0.3018, 0.707, 0.6149], ["O", 0.3859, 0.6456, 0.9644], ["P", 0.2836, 0.5255, 0.9449], ["P", 0.8364, 0.9999, 0.9507], ["P", 0.5022, 0.3437, 0.6265], ["O", 0.9212, 0.451, 0.869], ["O", 0.5307, 0.0089, 0.6171], ["P", 0.9275, 0.6028, 0.7382], ["O", 0.7223, 0.9331, 0.711], ["O", 0.449, 0.4288, 0.8276], ["O", 0.4651, 0.6937, 0.7111], ["O", 0.7166, 0.5723, 0.8366], ["O", 0.1549, 0.3402, 0.6166], ["P", 0.8824, 0.3296, 0.8865], ["O", 0.3396, 0.4991, 0.9201], ["O", 0.7442, 0.1711, 0.7125], ["O", 0.9575, 0.4645, 0.9637], ["O", 0.9754, 0.6127, 0.9233], ["O", 0.3202, 0.1251, 0.9636], ["O", 0.6203, 0.681, 0.8138], ["O", 0.7929, 0.1212, 0.615], ["O", 0.5949, 0.9802, 0.7483], ["O", 0.4513, 0.9923, 0.9614], ["O", 0.0602, 0.8491, 0.6575], ["P", 0.4735, 0.0134, 0.7537], ["O", 0.6674, 0.4019, 0.6971], ["P", 0.3557, 0.9755, 0.8932], ["O", 0.0145, 0.4638, 0.6176], ["O", 0.2081, 0.3187, 0.8076], ["P", 0.6037, 0.4083, 0.944], ["O", 0.3048, 0.0537, 0.874], ["O", 0.5224, 0.3003, 0.9205], ["O", 0.1613, 0.8539, 0.6131], ["O", 0.7082, 0.8635, 0.9623], ["O", 0.3496, 0.8772, 0.7329], ["P", 0.5992, 0.8056, 0.6499], ["P", 0.8687, 0.6653, 0.9318], ["O", 0.5017, 0.3429, 0.6579], ["O", 0.6375, 0.3537, 0.6153], ["O", 0.6837, 0.1943, 0.6529], ["P", 0.8105, 0.5249, 0.6822], ["O", 0.8364, 0.9984, 0.9201], ["O", 0.8754, 0.6858, 0.9627], ["O", 0.874, 0.462, 0.7477], ["O", 0.7182, 0.532, 0.9259], ["O", 0.1749, 0.9406, 0.7528], ["O", 0.8946, 0.6249, 0.7072], ["O", 0.8809, 0.7014, 0.7527], ["O", 0.1812, 0.5932, 0.9369], ["O", 0.8514, 0.1046, 0.7495], ["P", 0.5896, 0.2575, 0.8942], ["O", 0.973, 0.009, 0.9626], ["P", 0.1294, 0.288, 0.7772], ["P", 0.5145, 0.3701, 0.6909], ["O", 0.7511, 0.7999, 0.8598], ["O", 0.6695, 0.3463, 0.9625], ["O", 0.2322, 0.3227, 0.7549]]}, "structure_after_r2scan": {"lattice_angstrom": [[9.567, 5.524, 0.0], [-9.567, 5.524, 0.0], [0.0, 0.0, 48.419]], "sites_fractional": [["Ga", 0.9998, 0.4955, 0.5804], ["Ga", 0.1666, 0.835, 0.5765], ["Ga", 0.9987, 0.9984, 0.5792], ["Ga", 0.1647, 0.3336, 0.5797], ["Ga", 0.3288, 0.6708, 0.5786], ["Ga", 0.3351, 0.169, 0.5789], ["Ga", 0.4983, 0.4988, 0.5789], ["Ga", 0.6605, 0.8274, 0.5812], ["Ga", 0.5033, 0.0038, 0.5795], ["Ga", 0.6622, 0.3358, 0.5787], ["Ga", 0.8391, 0.67, 0.5797], ["Ga", 0.8291, 0.1647, 0.578], ["N", 0.1608, 0.6641, 0.5656], ["N", 0.3371, 0.0025, 0.5663], ["N", 0.1654, 0.1671, 0.5671], ["N", 0.3319, 0.5038, 0.5673], ["N", 0.4996, 0.834, 0.5668], ["N", 0.498, 0.3351, 0.5641], ["N", 0.6683, 0.6665, 0.5677], ["N", 0.8283, 0.9943, 0.5675], ["N", 0.6658, 0.1709, 0.5657], ["N", 0.835, 0.5004, 0.5677], ["N", 0.9997, 0.8354, 0.5642], ["N", 0.9974, 0.3298, 0.5659], ["Ga", 0.1653, 0.6657, 0.5254], ["Ga", 0.3347, 0.0011, 0.5257], ["Ga", 0.1666, 0.1667, 0.5261], ["Ga", 0.3332, 0.5004, 0.5261], ["Ga", 0.5004, 0.8337, 0.526], ["Ga", 0.4999, 0.3335, 0.525], ["Ga", 0.6674, 0.6669, 0.5264], ["Ga", 0.8325, 0.9985, 0.5262], ["Ga", 0.6663, 0.1676, 0.5256], ["Ga", 0.8339, 0.5002, 0.5264], ["Ga", 0.9995, 0.8336, 0.5249], ["Ga", 0.9998, 0.3332, 0.5257], ["N", 0.0, 0.5, 0.5126], ["N", 0.1667, 0.8333, 0.5126], ["N", 0.0, 0.0, 0.5126], ["N", 0.1667, 0.3333, 0.5126], ["N", 0.3333, 0.6667, 0.5126], ["N", 0.3333, 0.1667, 0.5126], ["N", 0.5, 0.5, 0.5126], ["N", 0.6667, 0.8333, 0.5126], ["N", 0.5, 0.0, 0.5126], ["N", 0.6667, 0.3333, 0.5126], ["N", 0.8333, 0.6667, 0.5126], ["N", 0.8333, 0.1667, 0.5126], ["Ga", 0.0, 0.5, 0.4722], ["Ga", 0.1667, 0.8333, 0.4722], ["Ga", 0.0, 0.0, 0.4722], ["Ga", 0.1667, 0.3333, 0.4722], ["Ga", 0.3333, 0.6667, 0.4722], ["Ga", 0.3333, 0.1667, 0.4722], ["Ga", 0.5, 0.5, 0.4722], ["Ga", 0.6667, 0.8333, 0.4722], ["Ga", 0.5, 0.0, 0.4722], ["Ga", 0.6667, 0.3333, 0.4722], ["Ga", 0.8333, 0.6667, 0.4722], ["Ga", 0.8333, 0.1667, 0.4722], ["N", 0.1667, 0.6667, 0.459], ["N", 0.3333, 1.0, 0.459], ["N", 0.1667, 0.1667, 0.459], ["N", 0.3333, 0.5, 0.459], ["N", 0.5, 0.8333, 0.459], ["N", 0.5, 0.3333, 0.459], ["N", 0.6667, 0.6667, 0.459], ["N", 0.8333, 1.0, 0.459], ["N", 0.6667, 0.1667, 0.459], ["N", 0.8333, 0.5, 0.459], ["N", 0.0, 0.8333, 0.459], ["N", 1.0, 0.3333, 0.459], ["Ga", 0.1667, 0.6667, 0.4186], ["Ga", 0.3333, 1.0, 0.4186], ["Ga", 0.1667, 0.1667, 0.4186], ["Ga", 0.3333, 0.5, 0.4186], ["Ga", 0.5, 0.8333, 0.4186], ["Ga", 0.5, 0.3333, 0.4186], ["Ga", 0.6667, 0.6667, 0.4186], ["Ga", 0.8333, 1.0, 0.4186], ["Ga", 0.6667, 0.1667, 0.4186], ["Ga", 0.8333, 0.5, 0.4186], ["Ga", 0.0, 0.8333, 0.4186], ["Ga", 1.0, 0.3333, 0.4186], ["N", 0.0, 0.5, 0.4053], ["N", 0.1667, 0.8333, 0.4053], ["N", 0.0, 0.0, 0.4053], ["N", 0.1667, 0.3333, 0.4053], ["N", 0.3333, 0.6667, 0.4053], ["N", 0.3333, 0.1667, 0.4053], ["N", 0.5, 0.5, 0.4053], ["N", 0.6667, 0.8333, 0.4053], ["N", 0.5, 0.0, 0.4053], ["N", 0.6667, 0.3333, 0.4053], ["N", 0.8333, 0.6667, 0.4053], ["N", 0.8333, 0.1667, 0.4053], ["Ga", 0.0, 0.5, 0.3649], ["Ga", 0.1667, 0.8333, 0.3649], ["Ga", 0.0, 0.0, 0.3649], ["Ga", 0.1667, 0.3333, 0.3649], ["Ga", 0.3333, 0.6667, 0.3649], ["Ga", 0.3333, 0.1667, 0.3649], ["Ga", 0.5, 0.5, 0.3649], ["Ga", 0.6667, 0.8333, 0.3649], ["Ga", 0.5, 0.0, 0.3649], ["Ga", 0.6667, 0.3333, 0.3649], ["Ga", 0.8333, 0.6667, 0.3649], ["Ga", 0.8333, 0.1667, 0.3649], ["N", 0.1667, 0.6667, 0.3517], ["N", 0.3333, 1.0, 0.3517], ["N", 0.1667, 0.1667, 0.3517], ["N", 0.3333, 0.5, 0.3517], ["N", 0.5, 0.8333, 0.3517], ["N", 0.5, 0.3333, 0.3517], ["N", 0.6667, 0.6667, 0.3517], ["N", 0.8333, 1.0, 0.3517], ["N", 0.6667, 0.1667, 0.3517], ["N", 0.8333, 0.5, 0.3517], ["N", 0.0, 0.8333, 0.3517], ["N", 1.0, 0.3333, 0.3517], ["H", 0.3333, 1.0, 0.3306], ["H", 0.1667, 0.1667, 0.3306], ["H", 0.3333, 0.5, 0.3306], ["H", 0.5, 0.8333, 0.3306], ["H", 0.6667, 0.6667, 0.3306], ["H", 0.6667, 0.1667, 0.3306], ["H", 0.8333, 0.5, 0.3306], ["H", 0.0, 0.8333, 0.3306], ["H", 1.0, 0.3333, 0.3306], ["Ga", 0.9978, 0.4962, 0.0013], ["Ga", 0.1673, 0.8334, 0.0019], ["Ga", 0.9981, 0.0018, 0.0], ["Ga", 0.1694, 0.3389, 0.9988], ["Ga", 0.3367, 0.6649, 0.9996], ["Ga", 0.332, 0.1625, 0.0006], ["Ga", 0.5012, 0.4965, 1.0], ["Ga", 0.6708, 0.8361, 0.9995], ["Ga", 0.4983, 0.9996, 0.9994], ["Ga", 0.6677, 0.335, 0.9999], ["Ga", 0.838, 0.6698, 0.001], ["Ga", 0.8342, 0.1626, 0.9997], ["N", 0.1672, 0.6639, 0.0125], ["N", 0.3345, 0.9991, 0.0149], ["N", 0.168, 0.1701, 0.0119], ["N", 0.3382, 0.4998, 0.0136], ["N", 0.5017, 0.8344, 0.0122], ["N", 0.4991, 0.3296, 0.0133], ["N", 0.6675, 0.6655, 0.0121], ["N", 0.8332, 0.9991, 0.0151], ["N", 0.6672, 0.1674, 0.0117], ["N", 0.833, 0.5005, 0.0137], ["N", 0.0024, 0.837, 0.0138], ["N", 0.9999, 0.3305, 0.0133], ["Ga", 0.167, 0.6662, 0.0534], ["Ga", 0.3341, 0.0003, 0.0543], ["Ga", 0.1666, 0.1675, 0.0529], ["Ga", 0.3338, 0.4996, 0.0535], ["Ga", 0.5005, 0.8338, 0.053], ["Ga", 0.4997, 0.3327, 0.0535], ["Ga", 0.6666, 0.6668, 0.0531], ["Ga", 0.8333, 1.0, 0.0541], ["Ga", 0.6668, 0.1666, 0.0528], ["Ga", 0.833, 0.4999, 0.0538], ["Ga", 0.0004, 0.8346, 0.0538], ["Ga", 1.0, 0.332, 0.0534], ["N", 0.0, 0.5, 0.0669], ["N", 0.1667, 0.8333, 0.0669], ["N", 0.0, 0.0, 0.0669], ["N", 0.1667, 0.3333, 0.0669], ["N", 0.3333, 0.6667, 0.0669], ["N", 0.3333, 0.1667, 0.0669], ["N", 0.5, 0.5, 0.0669], ["N", 0.6667, 0.8333, 0.0669], ["N", 0.5, 0.0, 0.0669], ["N", 0.6667, 0.3333, 0.0669], ["N", 0.8333, 0.6667, 0.0669], ["N", 0.8333, 0.1667, 0.0669], ["Ga", 0.0, 0.5, 0.1073], ["Ga", 0.1667, 0.8333, 0.1073], ["Ga", 0.0, 0.0, 0.1073], ["Ga", 0.1667, 0.3333, 0.1073], ["Ga", 0.3333, 0.6667, 0.1073], ["Ga", 0.3333, 0.1667, 0.1073], ["Ga", 0.5, 0.5, 0.1073], ["Ga", 0.6667, 0.8333, 0.1073], ["Ga", 0.5, 0.0, 0.1073], ["Ga", 0.6667, 0.3333, 0.1073], ["Ga", 0.8333, 0.6667, 0.1073], ["Ga", 0.8333, 0.1667, 0.1073], ["N", 0.1667, 0.6667, 0.1205], ["N", 0.3333, 1.0, 0.1205], ["N", 0.1667, 0.1667, 0.1205], ["N", 0.3333, 0.5, 0.1205], ["N", 0.5, 0.8333, 0.1205], ["N", 0.5, 0.3333, 0.1205], ["N", 0.6667, 0.6667, 0.1205], ["N", 0.8333, 1.0, 0.1205], ["N", 0.6667, 0.1667, 0.1205], ["N", 0.8333, 0.5, 0.1205], ["N", 0.0, 0.8333, 0.1205], ["N", 1.0, 0.3333, 0.1205], ["Ga", 0.1667, 0.6667, 0.1609], ["Ga", 0.3333, 1.0, 0.1609], ["Ga", 0.1667, 0.1667, 0.1609], ["Ga", 0.3333, 0.5, 0.1609], ["Ga", 0.5, 0.8333, 0.1609], ["Ga", 0.5, 0.3333, 0.1609], ["Ga", 0.6667, 0.6667, 0.1609], ["Ga", 0.8333, 1.0, 0.1609], ["Ga", 0.6667, 0.1667, 0.1609], ["Ga", 0.8333, 0.5, 0.1609], ["Ga", 0.0, 0.8333, 0.1609], ["Ga", 1.0, 0.3333, 0.1609], ["N", 0.0, 0.5, 0.1741], ["N", 0.1667, 0.8333, 0.1741], ["N", 0.0, 0.0, 0.1741], ["N", 0.1667, 0.3333, 0.1741], ["N", 0.3333, 0.6667, 0.1741], ["N", 0.3333, 0.1667, 0.1741], ["N", 0.5, 0.5, 0.1741], ["N", 0.6667, 0.8333, 0.1741], ["N", 0.5, 0.0, 0.1741], ["N", 0.6667, 0.3333, 0.1741], ["N", 0.8333, 0.6667, 0.1741], ["N", 0.8333, 0.1667, 0.1741], ["Ga", 0.0, 0.5, 0.2146], ["Ga", 0.1667, 0.8333, 0.2146], ["Ga", 0.0, 0.0, 0.2146], ["Ga", 0.1667, 0.3333, 0.2146], ["Ga", 0.3333, 0.6667, 0.2146], ["Ga", 0.3333, 0.1667, 0.2146], ["Ga", 0.5, 0.5, 0.2146], ["Ga", 0.6667, 0.8333, 0.2146], ["Ga", 0.5, 0.0, 0.2146], ["Ga", 0.6667, 0.3333, 0.2146], ["Ga", 0.8333, 0.6667, 0.2146], ["Ga", 0.8333, 0.1667, 0.2146], ["N", 0.1667, 0.6667, 0.2278], ["N", 0.3333, 1.0, 0.2278], ["N", 0.1667, 0.1667, 0.2278], ["N", 0.3333, 0.5, 0.2278], ["N", 0.5, 0.8333, 0.2278], ["N", 0.5, 0.3333, 0.2278], ["N", 0.6667, 0.6667, 0.2278], ["N", 0.8333, 1.0, 0.2278], ["N", 0.6667, 0.1667, 0.2278], ["N", 0.8333, 0.5, 0.2278], ["N", 0.0, 0.8333, 0.2278], ["N", 1.0, 0.3333, 0.2278], ["H", 0.3333, 1.0, 0.2488], ["H", 0.1667, 0.1667, 0.2488], ["H", 0.3333, 0.5, 0.2488], ["H", 0.5, 0.8333, 0.2488], ["H", 0.6667, 0.6667, 0.2488], ["H", 0.6667, 0.1667, 0.2488], ["H", 0.8333, 0.5, 0.2488], ["H", 0.0, 0.8333, 0.2488], ["H", 1.0, 0.3333, 0.2488], ["P", 0.8166, 0.8035, 0.7383], ["P", 0.7002, 0.0395, 0.7268], ["P", 0.5561, 0.5506, 0.8096], ["O", 0.5087, 0.4658, 0.9617], ["O", 0.0352, 0.0136, 0.8683], ["P", 0.0213, 0.8465, 0.6259], ["O", 0.2357, 0.2163, 0.8456], ["O", 0.1754, 0.9741, 0.8297], ["P", 0.8296, 0.019, 0.7765], ["O", 0.9229, 0.8957, 0.719], ["O", 0.4365, 0.7717, 0.6568], ["O", 0.295, 0.9718, 0.9214], ["O", 0.9913, 0.0974, 0.7814], ["O", 0.7373, 0.0095, 0.7985], ["O", 0.4973, 0.5093, 0.6922], ["O", 0.1922, 0.8571, 0.9642], ["O", 0.604, 0.7704, 0.6198], ["O", 0.4882, 0.4688, 0.6165], ["O", 0.8216, 0.1228, 0.9627], ["O", 0.9987, 0.9681, 0.6176], ["O", 0.3519, 0.8765, 0.8782], ["O", 0.8963, 0.7081, 0.6166], ["O", 0.32, 0.0096, 0.6627], ["O", 0.3416, 0.2129, 0.7991], ["O", 0.366, 0.205, 0.6161], ["O", 0.7994, 0.1824, 0.878], ["O", 0.9198, 0.3501, 0.918], ["O", 0.0144, 0.341, 0.7739], ["O", 0.8589, 0.8347, 0.8185], ["O", 0.1485, 0.8651, 0.7023], ["O", 0.2175, 0.5355, 0.6518], ["P", 0.6756, 0.0911, 0.6342], ["P", 0.0819, 0.4013, 0.6362], ["O", 0.0674, 0.6876, 0.7387], ["O", 0.9969, 0.3063, 0.6585], ["O", 0.5159, 0.3251, 0.8664], ["P", 0.3204, 0.9886, 0.9528], ["P", 0.5519, 0.6639, 0.7027], ["O", 0.7257, 0.357, 0.8957], ["P", 0.2966, 0.2914, 0.8168], ["O", 0.6683, 0.6884, 0.7236], ["P", 0.7348, 0.7392, 0.8343], ["O", 0.3762, 0.2503, 0.7042], ["O", 0.6803, 0.9685, 0.6523], ["Mg", 0.8649, 0.9028, 0.8889], ["O", 0.7501, 0.5898, 0.6612], ["Mg", 0.8363, 0.2751, 0.6831], ["O", 0.7818, 0.8616, 0.7643], ["O", 0.6293, 0.7377, 0.6718], ["O", 0.8795, 0.4604, 0.6755], ["Mg", 0.2562, 0.0138, 0.7923], ["O", 0.5084, 0.128, 0.896], ["O", 0.4691, 0.1342, 0.7411], ["P", 0.1761, 0.8478, 0.7349], ["P", 0.9953, 0.4833, 0.9346], ["P", 0.1953, 0.8866, 0.6721], ["O", 0.1997, 0.7429, 0.6625], ["P", 0.1666, 0.054, 0.8535], ["O", 0.9109, 0.7893, 0.9157], ["P", 0.2845, 0.693, 0.6455], ["O", 0.5499, 0.5178, 0.7804], ["O", 0.3971, 0.9644, 0.7825], ["O", 0.181, 0.3876, 0.9621], ["O", 0.2959, 0.7169, 0.6148], ["O", 0.3569, 0.6464, 0.9626], ["P", 0.2717, 0.5178, 0.9433], ["P", 0.8351, 0.9984, 0.9506], ["P", 0.4946, 0.3395, 0.6268], ["O", 0.957, 0.4579, 0.8698], ["O", 0.54, 0.0152, 0.6172], ["P", 0.8989, 0.5992, 0.7378], ["O", 0.6927, 0.9275, 0.709], ["O", 0.416, 0.4396, 0.8259], ["O", 0.4359, 0.6845, 0.7091], ["O", 0.6849, 0.5715, 0.8282], ["O", 0.1531, 0.3424, 0.6176], ["P", 0.8579, 0.3302, 0.884], ["O", 0.3449, 0.4996, 0.9204], ["O", 0.7238, 0.1696, 0.7127], ["O", 0.9533, 0.4532, 0.9646], ["O", 0.9571, 0.5948, 0.9237], ["O", 0.3234, 0.1228, 0.9628], ["O", 0.5832, 0.7003, 0.8192], ["O", 0.8042, 0.1421, 0.6154], ["O", 0.5687, 0.9716, 0.747], ["O", 0.4571, 0.9938, 0.9615], ["O", 0.0476, 0.8499, 0.6579], ["P", 0.4497, 0.0064, 0.7536], ["O", 0.6481, 0.4013, 0.6979], ["P", 0.3575, 0.9985, 0.8902], ["O", 0.0186, 0.4716, 0.6183], ["O", 0.1784, 0.3121, 0.805], ["P", 0.5948, 0.4236, 0.944], ["O", 0.275, 0.0647, 0.8775], ["O", 0.5124, 0.3283, 0.9196], ["O", 0.1569, 0.8634, 0.6136], ["O", 0.7099, 0.8595, 0.9626], ["O", 0.3217, 0.865, 0.7345], ["P", 0.5921, 0.8087, 0.6494], ["P", 0.8717, 0.6678, 0.9332], ["O", 0.4877, 0.3368, 0.658], ["O", 0.6294, 0.3463, 0.616], ["O", 0.6845, 0.1926, 0.6547], ["P", 0.7899, 0.522, 0.6823], ["O", 0.8351, 0.998, 0.9201], ["O", 0.8886, 0.6855, 0.9643], ["O", 0.843, 0.456, 0.746], ["O", 0.7111, 0.5567, 0.9285], ["O", 0.1525, 0.9355, 0.7546], ["O", 0.8709, 0.6282, 0.7068], ["O", 0.849, 0.6924, 0.7533], ["O", 0.1551, 0.5582, 0.9314], ["O", 0.8238, 0.09, 0.7484], ["P", 0.5687, 0.2906, 0.8906], ["O", 0.9729, 0.0112, 0.9629], ["P", 0.0967, 0.2702, 0.7747], ["P", 0.4943, 0.3648, 0.6912], ["O", 0.7278, 0.7619, 0.8647], ["O", 0.6614, 0.3573, 0.9614], ["O", 0.1934, 0.2804, 0.7528]]}, "definitions": "The barrier for holes is the channel's valence edge less the insulator's, and that for electrons is the insulator's conduction edge less the channel's. By our own rule, the glass's valence edge passes over one filled level for every 20 anions, which in oxides usually puts it 0.2 to 0.7 eV under the highest, and with nitrogen can put it further. Its conduction edge passes over up to as many empty levels that are spread over fewer than ten atoms.", "notes_on_the_results": {"why_null": "Most of this design's stacks have no gap, so charge can cross their interfaces and pin the line-up. The mean barriers are left null, as are those of each stack with no gap."}, "run_times": ["r²SCAN and HSE06 on the channel's crystal (4 atoms): 11 s on 16 vCPUs (Intel Xeon).", "melt, quench and vibrations of the glass with PET-MAD, 6 runs (111 atoms): 1,354 to 2,381 s each on 4 vCPUs (AMD EPYC, Intel Xeon).", "r²SCAN relaxation of the glass in the DFT code, 6 runs (111 atoms): 363 to 863 s each on 16 vCPUs (AMD EPYC, Intel Xeon).", "levels of the glass in the DFT code, once with HSE06 and twice with dielectric-dependent PBE0, 6 runs (111 atoms): 276 to 502 s each on 16 vCPUs (AMD EPYC, Intel Xeon).", "melt and quench of the insulator on the channel with PET-MAD, 10 runs (288 atoms): 919 to 1,738 s each on 16 vCPUs (AMD EPYC, Intel Xeon).", "r²SCAN relaxation of the stack in the DFT code, 10 runs (378 atoms): 528 to 1,301 s each on 16 vCPUs (AMD EPYC, Intel Xeon)."]}